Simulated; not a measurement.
{"formula": "Ca2Au6Ge3", "space_group": "P-62m", "property": "Bader charges", "method": {"name": "r²SCAN, with Bader's analysis of the density", "program": "our DFT code", "known_error": "In our tests on over 100 crystals, our DFT code's and VASP's mean charges of an element differed by 0.01 e in the median, and by about 0.3 e at most, in perchlorates, where our DFT code's match a calculation with all the electrons."}, "notes": ["Sites are numbered by element in the order of the structure's list, and are given only where an element's atoms differ by 0.05 e or more.", "A Bader charge is not an oxidation state: in a salt it's usually smaller, and in an alloy it also counts how the atoms share the space.", "Our own script averages the atoms' charges, and gives any maximum of the density on a bond between two like atoms of a non-metal or metalloid to those atoms.", "Electrons between the atoms, as in an electride, count as an atom's unless the density has a maximum there.", "The values leave out spin–orbit coupling."], "structure": {"cell": {"a": 7.697, "c": 4.44}, "sites": [["Ca", "2c", "1/3", "2/3", 0], ["Au", "3f", 0.2122, 0, 0], ["Au", "3g", 0.6867, 0, 0.5], ["Ge", "3g", 0.3643, 0, 0.5]], "relaxed_in": "r²SCAN", "starting_structure": "a calculated one from the Alexandria database"}, "values": {"mean_charges_e": {"Ca": 1.48, "Au": -0.6, "Ge": 0.21}, "charges_of_unlike_sites_e": {"Au1": -0.56, "Au2": -0.64}, "mean_basin_volumes_Å3": {"Ca": 14.2, "Au": 24.3, "Ge": 17.8}}, "ground_state": {"method": "r²SCAN", "program": "our DFT code", "energy_above_hull_meV_per_atom": 26, "magnetic_order": "none"}, "repeats": [{"of": "Bader's analysis", "report": ["The program critic2 divided VASP's r²SCAN density of our DFT code's structure among the atoms by Bader's method.", "Bader charges, in e, as each element's mean: Ca +1.48, Au −0.60 and Ge +0.21.", "Where an element's atoms differ, their charges by site are: Au1 −0.55 and Au2 −0.65."]}], "run_times": {"this_property": ["Our DFT code, r²SCAN single point with Bader charges (11 atoms, 539 k-points): 55 s on 4 vCPUs (AMD EPYC)."]}}